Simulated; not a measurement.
{"formula": "Sr4CaO5", "space_group": "I4/m", "property": "point defect", "of": {"defect": "Li on Ca's site"}, "method": {"name": "HSE06 supercell at one k-point, with the atoms held where r²SCAN left them after a search in PBEsol, and corrected for its size", "program": "VASP 6.6.1, with our DFT code for the band gap and the permittivities, and pydefect 0.10.1 for the correction", "known_error": "Only two deep acceptors' levels were checked, which were 0.06 and 0.13 eV deeper than measured; it binds localised holes less deeply than our study in r²SCAN, by up to 2 eV in the widest gaps."}, "notes": ["Charges from +1 to −1 were calculated, in a supercell of 50 atoms whose images lie 9.5 Å apart. There, at one mean-value k-point, away from Γ, VASP relaxed ten defect structures with PBEsol, and then, with r²SCAN, the best at each charge that the defect held. A relaxation stops, often at its first step in the second functional, once it is predicted to gain under 4 meV more in the first or 8 meV in the second, and that gain is counted. One that runs out of steps may have up to 50 meV left. The size correction (after Kumagai and Oba) uses a static permittivity of 18 to 23 by axis.", "This Li has no valence electron left to give once the defect's charge is −1, so at +1 the further holes are on the host's atoms. Only the nearest neighbours are listed, so longer bonds may be left out.", "The remaining notes are on the crystal's structure and ground state.", "The gap in r²SCAN is typically 20 to 30% too narrow, by our tests."], "caution": "Some of these results are doubtful; see the notes after them.", "values": {"host_band_gap_eV": 4.89, "stable_charges": null, "transition_levels": [{"charges": "+1/-1", "above_valence_band_eV": null, "below_conduction_band_eV": null}]}, "structure": {"cell": {"a": 8.044, "c": 5.101}, "sites": [["Sr", "8h", 0.2021, 0.3995, 0], ["Ca", "2a", 0, 0, 0], ["O", "2b", 0, 0, 0.5], ["O", "8h", 0.0952, 0.7102, 0]], "relaxed_in": "r²SCAN", "starting_structure": "a calculated one from the Alexandria database"}, "ground_state": {"method": "r²SCAN", "program": "our DFT code", "energy_above_hull_meV_per_atom": 20, "magnetic_order": "none"}, "notes_on_the_results": {"notes": ["VASP then ran HSE06 on three of the defect's structures and on the perfect cell, with the atoms held. Those are the states that were stable in r²SCAN or might become so, and the hybrid hasn't tested any other charge. The valence-band top is the perfect cell's highest level, moved by r²SCAN's step from its k-point to the true top, and the gap of 4.9 eV is HSE06's by our DFT code.", "As the Fermi level rises through the gap, the defect's charge seems to go from +1 to −1. (+1/−1) isn't settled: at a charge of 0, the study in r²SCAN, with self-interaction taken out, traps its hole, and the hybrid binds it less than that study does, and by under 0.6 eV if at all, on a structure from that study. Whatever that state's energy, the charges +1 and −1 cross 0.51 eV above the valence-band top and 4.37 eV below the conduction-band bottom, so the acceptor level is at least that deep. The charge of +1 may not be stable at all, since the state at a charge of 0 may lie lower.", "Counting from the valence-band top, the study from r²SCAN's energies, in the same gap, has (0/−1) at 0.87 eV. That study's energy at a charge of 0 isn't plain r²SCAN's, whose self-interaction tends to spread a carrier. The trapped hole's energy is taken from its orbital, as calculated in the same structure without that carrier.", "At a charge of −1, it has 3 O at 2.18 to 2.23 Å, where Ca had 6 O at 2.45 to 2.55 Å (of which 3 O are now 3.05 to 3.27 Å away), and lies 0.6 Å off the site. At a charge of +1, it has 4 O at 2.00 to 2.27 Å, where Ca had 6 O at 2.45 to 2.55 Å (of which 2 O are now 2.84 to 2.96 Å away), and lies 0.4 Å off the site, and 2 O atoms have moved 1.0 Å towards the defect's site, and two O have formed a bond of 1.54 Å.", "With self-interaction taken out, the study in r²SCAN traps a hole 0.87 eV from the valence-band top, at a charge of 0. Methods can differ by half an eV or more on such a carrier, even on one structure.", "These further numbers aren't settled. A state at a charge of 0 isn't counted, since a carrier is bound less than in r²SCAN with its self-interaction taken out. If it is counted, then by HSE06's own states, at +1, 0 and −1, the metastable (0/−1) lies 0.47 eV above the valence-band top.", "No starting structure put a second hole into the first one's distortion, so a state with two may lie lower than any here, which would deepen its level or add one.", "HSE06 often makes so wide a gap too narrow, by a few tenths of an eV or, in the widest, by over 2 eV, so levels may lie further from one edge or both than is given, and one just inside the true gap may be missed."]}, "run_times": {"this_property": ["Our DFT code, r²SCAN single point (10 atoms, 48 k-points): 6 s on 4 vCPUs (AMD EPYC).", "Our DFT code, HSE06 single point with band energies (10 atoms, 45 k-points, bands at 2 k-points): 27 s on 16 vCPUs (AMD EPYC).", "Our DFT code, r²SCAN single point with band energies (10 atoms, 6×6×6 k-mesh, bands at 4 k-points): 10 s on 4 vCPUs (AMD EPYC).", "Our DFT code, r²SCAN DFPT Γ-point phonons, permittivity and Born charges with their ground state (10 atoms, 48 k-points, further k-points of its own for the field's response): 15 s on 16 vCPUs (AMD EPYC).", "pydefect, finite-size charge corrections, 21 runs: 2 to 6 s each on 4 vCPUs (AMD EPYC), summing to 71 s.", "Its runs, timed or not, include those on the perfect crystal, and the semilocal search for the defect's structures."]}}